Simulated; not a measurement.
{"formula": "Ca3NiP2", "space_group": "Pnma", "property": "electric field gradients and quadrupole couplings", "method": {"name": "r²SCAN", "program": "our DFT code", "known_error": "In our tests on 74 crystals, 83 quadrupole couplings of various elements lay typically 10% from the measured ones, and within 25% four times in five, though small ones can be far off."}, "notes": ["The gradients are for atoms at rest. Vzz is the tensor's principal value of largest size. A coupling is the size of eQVzz/h, for the isotope's tabulated quadrupole moment Q (Stone, IAEA, INDC(NDS)-0833, 2021). A site's number counts its element's sites in the structure's order.", "The gradient at Ni is less sure than the known error says. In our repeats of gradients over 0.3 × 10²¹ V/m² that passed our other checks, our DFT code's and VASP's sizes differed by over a quarter at 17 of 48 sites of Ni and 12 of 44 of Ir, against 4% of all others."], "caution": "Some of these results are doubtful; see the notes after them.", "values": {"sites": {"Ca1": {"Vzz_1e21_V_per_m2": 1.72, "asymmetry": 0.96, "Vzz_axis": "towards a neighbouring P", "isotope": "43Ca", "quadrupole_coupling_size_MHz": 1.69, "highest_NQR_line_MHz": 0.327}, "Ca2": {"Vzz_1e21_V_per_m2": -2.82, "asymmetry": 0.85, "Vzz_axis": "towards a neighbouring P", "isotope": "43Ca", "quadrupole_coupling_size_MHz": 2.78, "highest_NQR_line_MHz": 0.55}, "Ca3": {"Vzz_1e21_V_per_m2": 2.96, "asymmetry": 0.33, "Vzz_axis": "at 17° to its shortest bond (to P)", "isotope": "43Ca", "quadrupole_coupling_size_MHz": 2.92, "highest_NQR_line_MHz": 0.62}, "Ni": {"Vzz_1e21_V_per_m2": 13.8, "asymmetry": 0.2, "isotope": "61Ni", "quadrupole_coupling_size_MHz": 53.9, "highest_NQR_line_MHz": 27.2}, "P1": {"Vzz_1e21_V_per_m2": -3.32, "asymmetry": 0.22}, "P2": {"Vzz_1e21_V_per_m2": 1.76, "asymmetry": 0.28}}}, "structure": {"cell": {"a": 11.076, "b": 4.086, "c": 11.353}, "sites": [["Ca", "4c", 0.0597, 0.25, 0.1226], ["Ca", "4c", 0.2078, 0.25, 0.8064], ["Ca", "4c", 0.3798, 0.25, 0.0537], ["Ni", "4c", 0.1275, 0.25, 0.3621], ["P", "4c", 0.302, 0.25, 0.4843], ["P", "4c", 0.4685, 0.25, 0.8153]], "relaxed_in": "r²SCAN", "starting_structure": "a calculated one from the Alexandria database"}, "ground_state": {"method": "r²SCAN", "program": "our DFT code", "energy_above_hull_meV_per_atom": 34, "magnetic_order": "none"}, "notes_on_the_results": {"notes": ["At Ni, P1 and P2, a coarser mesh of k-points may change the gradient by up to a quarter, or by 0.04 × 10²¹ V/m² where it is small.", "Where the asymmetry is near 1, Vzz's sign and axis say little.", "The remaining notes are on the crystal's structure and ground state.", "The ground state's bands, in r²SCAN, touch or overlap only slightly, and that functional can close a real gap."]}, "run_times": {"this_property": ["Our DFT code, r²SCAN single point with electric field gradients, 2 runs (24 atoms): 30 s (192 k-points) and 46 s (352 k-points) on 16 vCPUs (AMD EPYC)."]}}